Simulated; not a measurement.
{"material": "amorphous Ti₆₅Hf₂₅Y₁₀ oxide", "nominal_atomic_percent": {"Hf": 8.47, "O": 66.1, "Ti": 22.03, "Y": 3.39}, "how_its_cells_were_made": "The learned potential PET-MAD-S 1.6 cooled 6 melts of about 100 atoms (starting temperature 3700 to 4100 K) at 82 to 91 K/ps, with its pressure corrected to DFT's, to 45% of their starting temperature, and then to 300 K in a few ps. VASP, in r²SCAN+rVV10 without spin, then relaxed each glass's atoms and volume at 0 K. Springs kept the hot anions from pairing. So fast a quench leaves more disorder than a real glass has, and the composition may really crystallise or unmix.", "cell": "Number 4 of 6. One cell's values scatter about the glass's.", "atoms_in_the_cell": {"Hf": 9, "O": 68, "Ti": 22, "Y": 4}, "structure": {"method": "A learned potential's quench, last relaxed in r²SCAN+rVV10 by our DFT code.", "cubic_cell_side_angstrom": 10.517, "positions_angstrom": {"Hf": [[4.12, 0.47, 7.12], [8.11, 7.2, 5.29], [5.59, 8.8, 10.43], [4.15, 1.66, 4.06], [7.99, 0.77, 5.51], [5.34, 3.61, 6.61], [1.55, 8.37, 6.15], [7.06, 9.7, 2.86], [1.49, 4.71, 7.56]], "O": [[2.25, 5.81, 1.35], [8.99, 3.69, 0.38], [4.86, 6.28, 2.98], [4.21, 7.2, 9.98], [8.04, 7.86, 3.34], [2.88, 8.52, 2.01], [9.58, 1.09, 10.47], [6.79, 4.33, 2.26], [10.42, 6.58, 0.09], [2.84, 3.16, 3.35], [3.54, 3.79, 0.12], [0.62, 10.32, 2.05], [6.77, 5.99, 4.37], [1.58, 6.28, 6.24], [5.21, 5.12, 8.24], [0.69, 10.11, 7.0], [3.75, 9.56, 10.01], [9.18, 5.44, 5.22], [3.9, 10.4, 5.18], [4.32, 5.23, 5.72], [8.94, 8.36, 9.81], [6.05, 10.37, 7.17], [4.0, 2.19, 6.02], [5.56, 3.28, 4.48], [6.41, 0.78, 4.13], [0.02, 2.44, 2.56], [9.11, 0.02, 3.79], [1.66, 1.58, 4.98], [1.04, 3.42, 10.3], [5.16, 2.28, 2.27], [7.69, 1.41, 1.99], [2.4, 6.15, 8.83], [3.29, 0.33, 2.69], [5.52, 5.31, 0.39], [7.92, 9.25, 5.7], [6.39, 8.06, 8.76], [7.78, 5.69, 9.38], [7.02, 2.21, 6.6], [9.73, 1.55, 6.12], [5.41, 8.71, 3.71], [0.05, 7.66, 2.32], [6.15, 7.35, 6.32], [1.51, 8.71, 10.35], [8.74, 9.57, 1.56], [6.53, 2.78, 10.3], [10.3, 7.71, 5.02], [2.5, 1.21, 8.02], [3.12, 8.91, 7.48], [8.3, 2.74, 4.43], [3.07, 3.75, 8.27], [3.82, 1.35, 0.23], [8.44, 7.31, 7.4], [5.65, 10.18, 1.51], [8.42, 0.02, 7.99], [0.75, 3.97, 5.69], [8.39, 2.72, 8.55], [7.12, 4.86, 6.75], [10.13, 5.13, 8.13], [0.79, 4.91, 3.39], [8.36, 5.96, 1.5], [0.54, 7.87, 8.11], [5.16, 2.07, 8.2], [6.78, 7.87, 1.26], [6.37, 0.19, 9.78], [0.48, 2.72, 7.97], [1.54, 0.8, 10.29], [1.5, 9.42, 4.38], [3.3, 7.74, 4.95]], "Ti": [[3.64, 9.16, 3.73], [7.2, 4.54, 0.27], [5.64, 1.4, 0.69], [10.51, 9.28, 3.42], [9.51, 0.97, 1.85], [2.8, 8.06, 9.08], [6.75, 6.35, 2.59], [8.91, 7.74, 1.06], [0.95, 1.36, 6.66], [2.57, 2.4, 9.66], [9.73, 6.82, 8.81], [0.36, 5.82, 4.88], [4.93, 6.67, 4.93], [7.34, 9.12, 7.54], [1.6, 7.44, 1.28], [6.71, 6.2, 7.92], [6.91, 1.5, 8.51], [2.62, 10.37, 0.9], [9.86, 2.71, 9.64], [6.93, 2.75, 3.32], [3.95, 5.24, 9.58], [1.14, 3.01, 3.96]], "Y": [[0.12, 4.73, 1.33], [8.96, 3.62, 6.54], [10.43, 9.92, 9.16], [4.23, 4.41, 2.12]]}}, "density": {"method": "The volume that VASP's r²SCAN+rVV10 gave after the learned potential's quench.", "known_error": "It was 4% from the measured density (root mean square) in 45 oxide glasses and dense films.", "g_per_cm3": 5.86}, "thermal_conductivity": {"method": "Calculated by the harmonic theory of Allen and Feldman, in r²SCAN+rVV10 without spin, by our plane-wave PAW DFT code. That relaxed the cell's atoms again at its volume, to 0.003 eV/Å, and found its force constants by perturbation theory, at 500 eV and Γ. They were interpolated to 4×4×4 wavevectors, with the long-ranged forces of the Born charges. A mode's diffusivity sums its couplings to the others by the heat flux, and we gave that sum's delta function a Gaussian's standard deviation of 1.2 meV, which is four spacings of the lower half of the modes. The modes have Bose–Einstein statistics, and the structure is frozen at every temperature. Anharmonicity, the long free paths of sound waves, any electrons' heat and a film's interfaces are left out.", "known_error": "It usually reads low, and it failed its check on films. For about 55 bulk oxide glasses at room temperature, it gave a median 0.8 of the measured value, and 0.65 to 1.1 for eight in ten. About a quarter of those were measured as diffusivities, which we multiplied by our own heat capacities. For 19 oxide and nitride films the median was 0.8 too, but that range was 0.5 to 1.6, and it predicted the changes between one laboratory's films no better than assuming none. In–Zn and In–Ga–Zn oxides read 0.45 to 0.75, and no oxide of Hf or Zr could be checked. Other temperatures are nearly unchecked, and the cold values can be much lower still, as Si₃N₄'s was at 100 K.", "cautions": ["Some of these results are doubtful; see the notes after them."], "at_300_k_w_per_m_k": 1.05, "along_x_y_and_z_at_300_k_w_per_m_k": [0.981, 1.1, 1.08], "by_temperature_w_per_m_k": {"100 K": 0.461, "150 K": 0.682, "200 K": 0.848, "250 K": 0.967, "300 K": 1.05, "400 K": 1.16, "500 K": 1.22, "600 K": 1.26}, "notes_on_the_results": {"cautions": ["In this cell, some interpolated modes away from Γ are imaginary, and are left out."]}}, "dielectric_response": {"method": "Perturbation theory in r²SCAN+rVV10 by our DFT code, on a shifted 2×2×2 mesh, with the ions' part from the harmonic modes at Γ. One soft mode can dominate that part in a cell.", "known_error": "These weren't themselves checked against measurements. In 356 oxide cells both constants were a median 2% above those of a method in VASP, whose static constant erred by about 25% against measured oxides. That one was 1.6 to 1.8 times too high for five of nine films with much La or Zr, and only 0.4 to 0.6 of the four highest measured constants, those of Nb₂O₅, SrTa₂O₆, LaLuO₃ and a bismuth borate.", "electronic_dielectric_constant": 5.27, "static_dielectric_constant": 30.3, "mean_born_charges_e": {"Hf": 5.35, "O": -2.58, "Ti": 5.04, "Y": 4.2}}, "run_times": ["r²SCAN+rVV10 relaxation, perturbation theory with a field and Allen–Feldman sums in our DFT code (103 atoms): 624 s on 16 vCPUs (AMD EPYC)."]}